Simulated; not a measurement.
{"formula": "La2Cu2O2SeS", "space_group": "P4mm", "property": "orbital make-up of the electronic states", "method": {"name": "r²SCAN, with Löwdin's projections of the states", "program": "our DFT code", "known_error": "In our tests on 61 crystals, our DFT code and VASP agreed within 0.05 eV on a centre and 1 point on a share nine times in ten, but another choice of orbitals often changes a share by 10 to 60% of itself, and typically moves a centre by 0.1 eV, or by 0.3 for an early metal's d and 0.7 for a metal's p."}, "notes": ["Our DFT code projects the states on free atoms' orbitals, made orthogonal by Löwdin's method, and our own script averages over energy, so counts and shares are approximate.", "A shell's centre is the mean energy of the middle 80% of its filled states, over all its element's atoms, and its marks are the means around their 10% and 90% points. Its count includes its share of the bonds, so a formally empty shell has one too.", "What a shell has below the lowest energy that is counted, as in the 2s bands of N, O and F, is left out, so its count can be short.", "Energies are from the valence-band top, and states are counted down to −12 eV. A shell may have gaps between its marks, so its centre is a mean and needn't be a level. Weight in a distant band can pull a mark far out, and the centre too.", "The shares of the highest filled and the lowest empty state are means over any states that are degenerate with them. Those within 0.3 eV can differ, since a flatter band nearby can outweigh that state.", "The rest of the states lies in shells that aren't named, such as most elements' outer s, or in no orbital, as between the atoms. Most metals' empty p shells aren't projected on, so their neighbours' counts and shares take in part of that weight.", "The d shell of La is wide enough to take in part of the neighbours' states, so its weight in the filled states can be too high.", "The f shell of La is empty in the free atom, so its count is mixed in from other states, and its weight in the filled states depends much on the projection.", "r²SCAN puts the empty f levels of La too low, so their share of the lowest empty states can be too high.", "These states are calculated without spin–orbit coupling, which would split Se 4p.", "The remaining notes are on the crystal's structure and ground state.", "r²SCAN binds monovalent Cu in oxides too weakly against divalent Cu and the metal, by about 0.1 eV for each Cu atom in our test against measurement. So it makes Cu₂O unstable against CuO and Cu, though the real one is stable.", "r²SCAN puts Cu's and Ag's filled d levels too high, so such a compound's gap is typically 0.6 to 1.1 eV too narrow, and can close."], "structure": {"cell": {"a": 4.017, "c": 8.691}, "sites": [["La", "1a", 0, 0, 0], ["La", "1b", 0.5, 0.5, 0.2883], ["Cu", "2c", 0.5, 0, 0.6621], ["O", "2c", 0.5, 0, 0.1439], ["Se", "1a", 0, 0, 0.485], ["S", "1b", 0.5, 0.5, 0.8097]], "relaxed_in": "r²SCAN", "starting_structure": "a calculated one from the Materials Project"}, "values": {"filled_shells": {"La 5d": {"electrons_per_atom": 1.3, "centre_eV": -3.95, "lower_mark_eV": -5.1, "upper_mark_eV": -1.9}, "La 4f": {"electrons_per_atom": 0.2, "centre_eV": -2.98, "lower_mark_eV": -4.2, "upper_mark_eV": -0.9}, "Cu 3d": {"electrons_per_atom": 9.8, "centre_eV": -2.09, "lower_mark_eV": -3.8, "upper_mark_eV": -0.9}, "O 2p": {"electrons_per_atom": 4.7, "centre_eV": -3.54, "lower_mark_eV": -4.5, "upper_mark_eV": -2.6}, "Se 4p": {"electrons_per_atom": 4.8, "centre_eV": -3.4, "lower_mark_eV": -5.4, "upper_mark_eV": -0.7}, "S 3p": {"electrons_per_atom": 4.9, "centre_eV": -3.98, "lower_mark_eV": -5.7, "upper_mark_eV": -0.7}}, "shares_within_0.3_eV_of_the_valence_band_top_percent": {"Cu 3d": 45, "Se 4p": 27, "S 3p": 20, "La 5d": 2, "O 2p": 2, "La 4f": 1, "the rest": 2}, "shares_within_0.3_eV_of_the_conduction_band_bottom_percent": {"La 5d": 38, "La 4f": 30, "Cu 3d": 4, "S 3p": 1, "the rest": 27}, "shares_of_the_highest_filled_state_percent": {"Cu 3d": 43, "Se 4p": 29, "S 3p": 22, "O 2p": 3, "La 5d": 1, "La 4f": 1, "the rest": 1}, "shares_of_the_lowest_empty_state_percent": {"La 5d": 37, "La 4f": 25, "Cu 3d": 6, "the rest": 32}}, "ground_state": {"method": "r²SCAN", "program": "our DFT code", "energy_above_hull_meV_per_atom": 1, "magnetic_order": "none"}, "run_times": {"this_property": ["Our DFT code, r²SCAN single point with density of states (8 atoms, 108 k-points, 1,372-point k-mesh for the density of states): 25 s on 16 vCPUs (AMD EPYC)."]}}